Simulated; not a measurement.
{"formula": "Mg7Si4O14(OH)2", "space_group": "C2", "property": "the elastic constants, and the bulk, shear and Young's moduli", "method": {"name": "small strains, starting from the crystal as relaxed in LDA", "program": "our DFT code", "run_in": "LDA", "as_run": ["Our DFT code strained the relaxed crystal, in LDA."], "by_quantity": ["elastic constant C₁₁, elastic constant C₁₂, elastic constant C₁₃, elastic constant C₃₃, elastic constant C₄₄, elastic constant C₆₆: LDA; in the model cell's axes, which needn't be the real crystal's"], "in_general": "The cell is strained slightly along each independent direction, its atoms are relaxed, and the elastic constants are read from the stresses, in the ground state's own method and magnetic order. The moduli are Hill's means for a dense polycrystal at 0 K. They say how a perfect crystal gives at first, and nothing of when it yields or breaks. Our DFT code, VASP or ABINIT gives the forces and stresses, and our own scripts fit the constants to them. Outside our DFT code they also relax the atoms, and they correct VASP's stress for its cutoff.", "caveats": ["Real hydrous wadsleyite has its Mg vacancies mostly on one site, at random, with H on the O beside them. This is an ordered model of it."]}, "notes": ["Our DFT code strained the relaxed crystal, in LDA."], "structure": {"cell": {"a": 10.08, "b": 11.483, "c": 5.614, "beta": 126.57}, "sites": [["Mg", "2a", 0, 0, 0], ["Mg", "2a", 0, 0.2654, 0], ["Mg", "2b", 0, -0.0086, 0.5], ["Mg", "4c", 0.2232, 0.6316, 0.9819], ["Mg", "4c", 0.2292, 0.3757, -0.0495], ["H", "4c", 0.0729, 0.1701, 0.421], ["Si", "4c", 0.1365, 0.5024, 0.3806], ["Si", "4c", 0.1333, 0.759, 0.3886], ["O", "4c", 0.0098, 0.3963, 0.2509], ["O", "4c", 0.0023, 0.8676, 0.2497], ["O", "4c", 0.0159, 0.128, 0.7639], ["O", "4c", 0.0322, 0.6304, 0.284], ["O", "4c", 0.2494, 0.5043, 0.258], ["O", "4c", 0.2516, 0.507, 0.745], ["O", "4c", 0.245, 0.7509, 0.2701], ["O", "4c", 0.247, 0.7574, 0.7517]], "relaxed_in": "LDA", "starting_structure": "a guess, made by putting two H in place of one Mg in eight in wadsleyite from the Crystallography Open Database"}, "values": {"bulk_modulus_in_GPa": 154, "shear_modulus_in_GPa": 97, "Young's_modulus_in_GPa": 240}, "notes_on_the_results": {"notes": ["Elastic constants in GPa (atoms relaxed under strains of about 1%, x along a and y in the plane of a and b): C₁₁ = 276, C₁₂ = 75.1, C₁₃ = 97.4, C₂₂ = 306, C₂₃ = 82.7, C₃₃ = 296, C₄₄ = 93.8, C₅₅ = 98.4, C₆₆ = 88.4, C₁₅ = −17.8, C₂₅ = 11.6, C₃₅ = −12.9, C₄₆ = 1.3.", "A polycrystal, by Hill's mean: bulk modulus 154 GPa, shear modulus 96.8 GPa, Young's modulus 240 GPa, Poisson's ratio 0.24."]}, "run_times": {"this_calculation": ["Our DFT code, LDA relaxation in a fixed cell for the elastic constants, 9 runs (29 atoms, 72 k-points): from 13 s to 51 s (both of those: 5 steps) on 16 vCPUs, summing to 3.9 min."]}}